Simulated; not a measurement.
{"formula": "SrPt2SnGe", "space_group": "P4/nmm", "property": "band gap", "method": {"name": "HSE06, without phonons or spin–orbit coupling", "program": "dft", "known_error": "In our tests HSE06 closed several narrow gaps, of up to 0.3 eV, and an optical one of 0.75 eV. A zero can also be false where the real crystal has a lower symmetry."}, "structure": {"origin_choice": 2, "cell": {"a": 4.52, "c": 10.395}, "sites": [["Sr", "2c", 0.25, 0.25, 0.2368], ["Pt", "2a", 0.75, 0.25, 0], ["Pt", "2c", 0.25, 0.25, 0.646], ["Sn", "2b", 0.75, 0.25, 0.5], ["Ge", "2c", 0.25, 0.25, 0.8853]], "relaxed_in": "r²SCAN", "starting_structure": "a guess, made by putting other elements into another crystal's structure, and relaxing or resizing it with learned potentials"}, "values": {"band_gap_eV": 0.0, "band_gap_with_spin_orbit_eV": null}, "ground_state": {"method": "r²SCAN", "program": "dft", "energy_above_hull_meV_per_atom": 5, "band_gap_eV": 0.0, "band_gap_with_spin_orbit_eV": 0.0, "magnetic_order": "none"}, "notes_on_the_results": {"notes": ["HSE06 with spin–orbit coupling wasn't run, since so plain a metal would have no gap with it either."]}, "run_times": {"this_property": ["HSE06 single point with band energies (10 atoms, 72 k-points, bands at 7 k-points): 24 s on 16 vCPUs (AMD EPYC)."]}}